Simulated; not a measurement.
{"formula": "La2BC", "space_group": "C2/m", "property": "electric field gradients and quadrupole couplings", "method": {"name": "r²SCAN+rVV10", "program": "dft", "known_error": "In our tests on 74 crystals, 83 quadrupole couplings of various elements lay typically 10% from the measured ones, and within 25% four times in five, though small ones can be far off."}, "notes": ["The gradients are for atoms at rest. Vzz is the tensor's principal value of largest size. A coupling is the size of eQVzz/h, for the isotope's tabulated quadrupole moment Q (Stone, IAEA, INDC(NDS)-0833, 2021). A site's number counts its element's sites in the structure's order."], "caution": "Some of these results are doubtful; see the notes after them.", "values": {"sites": {"La1": {"Vzz_1e21_V_per_m2": -6.82, "asymmetry": 1.0, "isotope": "139La", "quadrupole_coupling_size_MHz": 34.0, "highest_NQR_line_MHz": 6.5}, "La2": {"Vzz_1e21_V_per_m2": 8.17, "asymmetry": 0.12, "isotope": "139La", "quadrupole_coupling_size_MHz": 40.7, "highest_NQR_line_MHz": 8.71}, "B": {"Vzz_1e21_V_per_m2": -1.91, "asymmetry": 0.07, "Vzz_axis": "towards a neighbouring C", "isotope": "11B", "quadrupole_coupling_size_MHz": 1.87, "highest_NQR_line_MHz": 0.938}, "C": {"Vzz_1e21_V_per_m2": -1.9, "asymmetry": 0.15}}}, "structure": {"cell": {"a": 13.995, "b": 3.782, "c": 9.581, "beta": 131.56}, "sites": [["La", "4i", 0.0504, 0, 0.3511], ["La", "4i", 0.2821, 0, 0.8677], ["B", "4i", 0.4297, 0, 0.3943], ["C", "4i", 0.3718, 0, 0.1943]], "relaxed_in": "r²SCAN+rVV10", "starting_structure": "a guess, made by putting other elements into another crystal's structure, and relaxing or resizing it with learned potentials"}, "ground_state": {"method": "r²SCAN+rVV10", "program": "dft", "energy_above_hull_meV_per_atom": 0, "magnetic_order": "none"}, "notes_on_the_results": {"notes": ["By Löwdin's projections, B's p orbital along the axis of Vzz holds 0.90 electrons, and the two across it 0.80 each on average. These counts move charge from anions to cations, so they compare only between sites with like neighbours, and to about 0.03 electron. In our tests an imbalance of under 0.2 electron followed the gradient poorly.", "At La1, La2 and C, a coarser mesh of k-points may change the gradient by up to a quarter, or by 0.04 × 10²¹ V/m² where it is small.", "Where the asymmetry is near 1, Vzz's sign and axis say little."]}, "run_times": {"this_property": ["r²SCAN+rVV10 single point with electric field gradients, 2 runs (8 atoms): 15 s (1,029 k-points) and 33 s (2,187 k-points) on 16 vCPUs (AMD EPYC).", "r²SCAN+rVV10 single point (8 atoms, 540 k-points): 21 s on 16 vCPUs (AMD EPYC).", "Together these used 18 vCPU-minutes."]}}